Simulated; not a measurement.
{"formula": "GaTe", "space_group": "C2/m", "property": "the electronic and static permittivities, Born charges and optical vibrations at Γ", "method": {"name": "the dielectric response, starting from the crystal as relaxed in r²SCAN+D3", "program": "our DFT code", "run_in": "r²SCAN+D3", "as_run": ["Our DFT code calculated the response to a field and the vibrations at Γ by perturbation theory in r²SCAN+D3, for the relaxed crystal. The k-mesh may be coarse for the vibrations. It wasn't refined further, since a small error in their forces would change the static permittivity by under 4%."], "by_quantity": ["birefringence: r²SCAN+D3, of the electrons alone, at long wavelengths; in size", "refractive index: r²SCAN+D3, of the electrons alone, at long wavelengths"], "in_general": "Perturbation theory gives the electronic permittivity and, except in most magnets, the Born charges. Where it can't take the ground state's functional, another stands in. Harmonic vibrations give the ions' part. Against measurements, r²SCAN's electronic permittivity was typically 5% off (HSE06's 2%), at worst 31% high or 66% low, and the top frequency 3%. Across 120 crystals, r²SCAN's static permittivity was typically 4% off below 20, and 21% above. Our DFT code gives the electrons' response and force constants. A repeat uses VASP. Our own scripts take slopes where runs give only forces or Berry phases, impose symmetry and sum rules, find the modes, and apply Gonze and Lee's formulas.", "caveats": ["In our tests r²SCAN's ε∞ was 7% above measurement in GaAs, but 29% in Cu₂O, whose band edge has d states."]}, "caution": "Some of these results are doubtful; see the notes after them.", "structure": {"cell": {"a": 17.629, "b": 4.083, "c": 10.552, "beta": 105.4}, "sites": [["Ga", "4i", 0.0628, 0, 0.0825], ["Ga", "4i", 0.2606, 0, 0.6986], ["Ga", "4i", 0.3623, 0, 0.5832], ["Te", "4i", 0.0411, 0, 0.3251], ["Te", "4i", 0.339, 0, 0.3253], ["Te", "4i", 0.3453, 0, 0.9479]], "relaxed_in": "r²SCAN+D3", "starting_structure": "a measured one from the Crystallography Open Database"}, "values": {"electronic_permittivity": 8.58, "static_permittivity": 10.6, "refractive_index": 2.93, "birefringence": 0.372, "lowest_optical_vibration_at_Γ_in_cm⁻¹": 41, "highest_vibration_at_Γ_without_the_longitudinal_shift_in_cm⁻¹": 286, "highest_vibration_at_Γ_with_the_longitudinal_shift_in_cm⁻¹": 286}, "notes_on_the_results": {"notes": ["Our DFT code calculated the response to a field and the vibrations at Γ by perturbation theory in r²SCAN+D3, for the relaxed crystal. The k-mesh may be coarse for the vibrations. It wasn't refined further, since a small error in their forces would change the static permittivity by under 4%.", "Electronic permittivity ε∞, with the ions held: 9.34 along b, and from 7.20 to 9.21 in the plane of a and c, with a mean of 8.58. Well below the gap and above the vibrations, the mean gives a refractive index of 2.930, and the birefringence is 0.372. Light that passes straight through the layers has indices of 3.035 and 3.056, which differ by 0.021. In r²SCAN+D3, whose gaps are usually too narrow, the least direct gap is only 1.37 eV, so the index and the figures that follow from it may be too large. In our tests r²SCAN's ε∞ was 7% above measurement in GaAs, but 29% in Cu₂O, whose band edge has d states.", "Born charges in e, as means over directions: Ga1 +1.69 (principal values +0.91, +2.05 and +2.11), Ga2 +1.70 (principal values +0.66, +2.12 and +2.33), Ga3 +1.67 (principal values +0.68, +2.17 and +2.17), Te1 −1.70 (principal values −2.23, −2.05 and −0.82), Te2 −1.59 (principal values −2.24, −1.86 and −0.68), Te3 −1.77 (principal values −2.39, −2.15 and −0.78).", "Static permittivity, with the ions free and the cell held: 12.2 along b, and from 7.54 to 12.2 in the plane of a and c, with a mean of 10.6. For a field straight across the layers it is 7.54. Of the 2.03 that the ions add to the mean, 0.83 comes from the vibration at 177 cm⁻¹ (kinetic energy 64% Ga and 36% Te), 0.49 from that at 143 cm⁻¹ (51% Te and 49% Ga) and 0.31 from that at 198 cm⁻¹ (71% Ga and 29% Te). The polar vibrations' mean frequency, weighted by what each adds and taken over inverse squares, is 169 cm⁻¹. That leaves out those under 143 cm⁻¹, which together add only 0.10.", "Optical vibrations at Γ, without the longitudinal shift, run from 41 to 286 cm⁻¹, and number 33. The lowest one's kinetic energy is 64% Te and 36% Ga, and the highest one's 94% Ga. With the field that a long polar wave brings, the polar vibrations reach 278 cm⁻¹ at most, so the highest frequency is still the 286 of one that isn't polar."], "on_the_method": {"caveats": ["In r²SCAN+D3, whose gaps are usually too narrow, the least direct gap is only 1.37 eV, so the index and the figures that follow from it may be too large."]}}, "run_times": {"this_calculation": ["Our DFT code, r²SCAN+D3 DFPT Γ-point phonons, permittivity and Born charges with their ground state (12 atoms, 60 k-points, 576-point k-mesh for the field's response in a reduced basis): 30 min on 16 vCPUs (Intel Xeon)."]}}